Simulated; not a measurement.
{"formula": "Cd2ScSbO6", "space_group": "R3", "property": "effective masses", "method": {"name": "r²SCAN without spin–orbit coupling or phonons, as the bare bands' conductivity masses, averaged over each edge's carriers at 300 K", "program": "The DFT code and BoltzTraP2 26.3.1", "known_error": "In our tests against HSE06 with spin–orbit coupling, r²SCAN's mean masses were 8% off for the electrons of 12 semiconductors and 13% off for the holes of nine, which were mostly too light."}, "notes": ["A carrier's mass is the harmonic mean over directions.", "The distance to the next band is the least at one k-point, among the states within 0.1 eV of the edge.", "The remaining notes are on the crystal's structure and ground state.", "The gap in r²SCAN is typically 20 to 30% too narrow, by our tests."], "structure": {"cell": {"a": 5.494, "c": 13.991}, "sites": [["Cd", "3a", 0, 0, 0], ["Cd", "3a", 0, 0, 0.4973], ["Sc", "3a", 0, 0, 0.23], ["Sb", "3a", 0, 0, 0.7271], ["O", "9b", 0.0025, 0.3987, 0.4691], ["O", "9b", 0.0735, 0.7191, 0.3065]], "relaxed_in": "r²SCAN", "starting_structure": "a calculated one from the Alexandria database"}, "values": {"electron_mass_mₑ": 0.32, "electron_masses_by_direction_mₑ": {"in the ab plane": 0.31, "along c": 0.34}, "electron_density_of_states_mass_mₑ": 0.31, "effective_density_of_conduction_states_at_300_K_per_cm3": 4.4e+18, "conduction_bottom_at": "Γ", "distance_to_the_next_conduction_band_eV": 2.53, "hole_mass_mₑ": 2.6, "hole_masses_by_direction_mₑ": {"in the ab plane": 2.4, "along c": 3.2}, "hole_density_of_states_mass_mₑ": 4.1, "effective_density_of_valence_states_at_300_K_per_cm3": 2.1e+20, "valence_top_at": "Γ", "distance_to_the_next_valence_band_eV": 0.0}, "ground_state": {"method": "r²SCAN", "program": "dft", "energy_above_hull_meV_per_atom": 0, "magnetic_order": "none"}, "notes_on_the_results": {"notes": ["Two bands meet at the valence top, to within 5 meV."]}, "run_times": {"this_property": ["r²SCAN single point with band energies, 4 runs (10 atoms, 98 k-points): from 10 s (bands at 1 k-point) to 18 s (bands at 118 k-points) on 4 vCPUs, summing to 54 s.", "r²SCAN single point with band energies, 3 runs (10 atoms, 98 k-points): from 10 s to 14 s (both of those: bands at 320 k-points) on 16 vCPUs (AMD EPYC), summing to 37 s.", "BoltzTraP2, band interpolation and Boltzmann transport (10 atoms, 3 bands, 499 irreducible k-points): 35 s on 4 vCPUs (AMD EPYC).", "Together these used 16 vCPU-minutes."]}}